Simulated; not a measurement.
{"formula": "BaAs2", "space_group": "Pc", "property": "point defect", "of": {"defect": "As vacancy", "site": ["As", "2a", 0.1051, 0.4885, 0.2394]}, "method": {"name": "DD-RSH-CAM supercell at one k-point, with the atoms held where r²SCAN+rVV10 left them after a search in PBEsol, and corrected for its size", "program": "VASP 6.6.1, with our DFT code for the band gap and the permittivities, and pydefect 0.10.1 for the correction", "known_error": "This sort of defect wasn't checked systematically, but donors' levels deeper than 0.1 eV were 0.4 eV from measured ones on average, and anion vacancies' 0.2 eV."}, "caution": "Some of these results are doubtful; see the notes after them.", "values": {"host_band_gap_eV": 0.79, "stable_charges": [1, -1], "transition_levels": [{"charges": "+1/-1", "above_valence_band_eV": 0.55, "below_conduction_band_eV": 0.23}]}, "structure": {"cell": {"a": 6.58, "b": 12.606, "c": 8.099, "beta": 127.96}, "sites": [["Ba", "2a", 0, 0.0771, 0], ["Ba", "2a", 0.2791, 0.2741, 0.5697], ["Ba", "2a", 0.5516, 0.4163, 0.2027], ["As", "2a", 0.1051, 0.4885, 0.2394], ["As", "2a", 0.4305, 0.0777, 0.9055], ["As", "2a", 0.5727, 0.1083, 0.4622], ["As", "2a", 0.7189, 0.155, 0.2526], ["As", "2a", 0.8529, 0.3439, 1.0026], ["As", "2a", 0.898, 0.3467, 0.7138]], "relaxed_in": "r²SCAN+rVV10", "starting_structure": "a measured one from the Crystallography Open Database"}, "ground_state": {"method": "r²SCAN+rVV10", "program": "our DFT code", "energy_above_hull_meV_per_atom": 0, "magnetic_order": "none"}, "notes_on_the_results": {"notes": ["Charges from +3 to −1 were calculated, in a supercell of 54 atoms whose images lie 10.4 Å apart. There, at one mean-value k-point, away from Γ, VASP relaxed 16 defect structures with PBEsol, and then, with r²SCAN+rVV10, the best at each charge that the defect held. A relaxation stops, often at its first step in the second functional, once it is predicted to gain under 4 meV more in the first or 8 meV in the second, and that gain is counted. One that runs out of steps may have up to 50 meV left. The size correction (after Kumagai and Oba) uses a static permittivity of 16 to 22 by axis. Of three sites it is on the one that is lowest at a charge of +1, by 0.04 and 0.36 eV in PBEsol. Its other charges were started only there, and on another site its levels may differ. Of the six sites that As has, only three were calculated.", "VASP then ran DD-RSH-CAM on three of the defect's structures and on the perfect cell, with the atoms held. Those are the states that were stable in r²SCAN or might become so, and the hybrid hasn't tested any other charge. The valence-band top is the perfect cell's highest level, moved by r²SCAN's step from its k-point to the true top, and the gap of 0.8 eV is DD-RSH-CAM's by our DFT code. DD-RSH-CAM's share of exact exchange falls from 100% at short range to 8% at long range, which is the inverse of the crystal's electronic permittivity, and is half way between at 0.4 Å.", "As the Fermi level rises through the gap, the defect's charge goes from +1 to −1. (+1/−1) lies 0.55 eV above the valence-band top and 0.23 eV below the conduction-band bottom. It takes more than one electron at once (negative U), and there the charge 0 lies 0.16 eV higher.", "Counting from the valence-band top, the study from r²SCAN+rVV10's energies, in HSE06's gap of 0.8 eV, has (+1/−1) at 0.51 eV. That puts (+1/−1) 0.31 eV below HSE06's conduction-band bottom.", "At a charge of +1, one As atom nearby moves 2.0 Å, into the empty site (so that the vacancy is then on that atom's site), and then has 2 As at 2.48 Å, while one other As atom moves 1.3 Å towards the site. At a charge of −1, one As atom nearby moves 2.1 Å, into the empty site (so that the vacancy is then on that atom's site), and then has 1 As at 2.42 Å.", "At a charge of +1 and −1 the vacancy has moved from the site that is named to a neighbouring one, which may be of another kind. Only the nearest neighbours are listed, so longer bonds may be left out.", "The remaining notes are on the crystal's structure and ground state.", "At its size, the gap in r²SCAN+rVV10 is typically 20 to 40% too narrow, by our tests, and can be under half the real one."]}, "run_times": {"this_property": ["Our DFT code, r²SCAN DFPT permittivity and Born charges with their ground state (18 atoms, 80 k-points, 196-point k-mesh for the density and further k-points of its own for the field's response): 9.9 min on 16 vCPUs (AMD EPYC).", "Our DFT code, RPA@r²SCAN dielectric matrix at one q-point with its ground state (18 atoms, 2 k-points, 2,210 empty bands, 100 eV screening cutoff): 1.7 min on 16 vCPUs (AMD EPYC).", "Our DFT code, DD-RSH-CAM single point (18 atoms, 32 k-points): 4.9 min on 32 vCPUs (AMD EPYC).", "Our DFT code, DD-RSH-CAM's screened stand-in single point with band energies (18 atoms, 32 k-points, bands at 5 k-points): 6.8 min on 32 vCPUs (AMD EPYC).", "Our DFT code, r²SCAN single point (18 atoms, 18 k-points): 29 s on 4 vCPUs (AMD EPYC).", "Our DFT code, r²SCAN single point (18 atoms, 80 k-points): 26 s on 16 vCPUs (AMD EPYC).", "Our DFT code, r²SCAN single point with band energies, 2 runs (18 atoms, 48 k-points): 47 s (bands at 21 k-points) and 56 s (bands at 108 k-points) on 16 vCPUs (AMD EPYC).", "Our DFT code, r²SCAN single point with band energies (18 atoms, 40 k-points, bands at 4 k-points): 43 s on 4 vCPUs (AMD EPYC).", "Our DFT code, HSE06 single point with band energies (18 atoms, 32 k-points, bands at 5 k-points): 5.3 min on 32 vCPUs (AMD EPYC).", "Our DFT code, r²SCAN DFPT Γ-point phonons, permittivity and Born charges with their ground state (18 atoms, 80 k-points, 196-point k-mesh for the density and further k-points of its own for the field's response): 11 min on 16 vCPUs (AMD EPYC).", "pydefect, finite-size charge corrections, 17 runs: 2 to 3 s each on 4 vCPUs, summing to 38 s.", "Its runs, timed or not, include those on the perfect crystal, and the semilocal search for the defect's structures."]}}